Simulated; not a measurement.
{"step": "SiClOCH(CH2N(CH3)2)(CH3)* → SiOCH(CH2N(CH3)2)(CH3)* + Cl*", "face": "δ-Ni₂Si(100)", "about": "Part of a network of reactions for the thermal atomic layer deposition of Ni2Si on itself. The slab was cut from the crystal at rev-vdW-DF2's lattice (a = 5.016, b = 3.715, c = 7.040 Å), and is 6.9 Å thick, with its lowest 44% of atoms held and Ni outermost. In rev-vdW-DF2 it had the lowest surface energy, by only 1 to 3%, of 57 endings of 9 low-index faces that aren't polar, each in its smallest cell, at chemical potentials midway between those of the film's equilibria with its two neighbouring solids. In rev-vdW-DF2's tests of this slab with Cl, CO and an adatom, a finer k-mesh than the energies' moved an energy of adsorption by up to 0.007 eV (0.5%), a wider cell (where the site was the same) by 0.009 eV (0.7%), and more held layers by 0.07 eV (5.0%), where the percentages are of those energies' mean size. The film is taken to be this form of the crystal, though it may grow in another, or be amorphous.", "method": "Plane-wave PAW DFT in our DFT code. rev-vdW-DF2 made the structures and vibrations, from starts that learned potentials proposed, and r²SCAN+rVV10, optB88-vdW and RPBE are single points on those structures. optB88-vdW is close kin to rev-vdW-DF2, so their agreement shows little, and RPBE has no dispersion, so it binds large fragments too weakly. A star marks what is adsorbed. Each fragment is alone in its cell on a clean face, where a film that grows is crowded and rough. Energies are electronic, with no zero-point energy unless they say so. The slab is Ni48Si24, with its lowest 32 atoms held, in a cell of 1.05 nm² by 25 Å, with a dipole correction. Its k-mesh is 2×2 shifted for structures and 3×3 for energies, which are extrapolated from a Gaussian smearing of 0.2 eV. Each energy had a search for lower electronic states. rev-vdW-DF2's also tested for a magnet, and the other methods have spin only where it found one. Wavenumbers are with the slab held still, so by the reduced mass the stretch of a bond to one of its atoms is too low, by up to about half where that atom is much the lighter. Reactants and products are each at their lowest found, and apart, from runs that aren't among those timed here. Atoms count as bonded within 1.22 times the sum of their covalent radii plus 0.1 Å, and hollows of different stacking aren't told apart.", "search": "The learned potential PET-MAD began 18 scans and 40 guesses with the bonds half made, and refined the lowest, which it also tried at 24 other places. Another learned potential climbed from 32 copies of the lowest tops. A second search began from a low pose of SiClOCH(CH2N(CH3)2)(CH3)* that DFT had relaxed, and DFT also tried pulling that apart. DFT tried 4 of the lowest paths, and a lower one may exist. Moves between sites and conformers are taken to be faster than the step. One calculator jumped between all these structures, which is the likely cause of any warning on its trajectory's energy.", "known_errors": ["Against 15 barriers of small molecules on Ru, Rh, Ir and NiAl, derived from measurements (three are those of functionals that match molecular beams, one of them RPBE), the mean absolute error was 0.41 eV (46% of the mean size) in rev-vdW-DF2, 0.50 (55%) in r²SCAN+rVV10, 0.35 (39%) in optB88-vdW and 0.16 (18%) in RPBE. On average rev-vdW-DF2 put the 7 from the gas 0.56 eV (77%) too low, the 5 splittings on the surface 0.29 eV (31%) too low and the 3 recombinations 0.28 eV (22%) too high. In rev-vdW-DF2, 29 differences between them of over 0.2 eV (0.87 on average) were 58% off, and 86% had the right sign. So rev-vdW-DF2 missed our pass mark (0.2 eV and 25%, with differences under 50% off and 85% right in sign). RPBE met it. Trends between faces are barely tested. No measured case had a halogen, a precursor or a large ligand, or was on Mo or a silicide.", "A random 162 steps were searched again on PET-MAD alone, about three times as hard and from another seed. In rev-vdW-DF2 its top was over 0.1 eV lower (about 14% of a typical barrier) in 24, and that much higher in 11. Only 10 of the lower ones were converged saddles that lead to the products, and those were at most 0.5 eV lower.", "As a test of the program alone, VASP made r²SCAN+rVV10 single points on the same structures for 1099 steps of smaller fragments without spin. Its barriers differed from our DFT code's by a mean 0.004 eV (0.6% of their mean size), and by at most 0.03."], "outcome": "The top is a saddle that was converged on DFT's forces, with a negative curvature along its mode. DFT relaxations from its two sides gave the structures before and after it. Those could stop at 0.05 eV/Å, so either may be a shelf and no true minimum.", "top_above_the_reactants_eV": {"rev-vdW-DF2": 0.44, "r²SCAN+rVV10": 0.41, "optB88-vdW": 0.54, "RPBE": 0.58, "range": "0.17 eV, 35% of their mean size (0.13 eV without RPBE)"}, "reaction_energy_eV": {"rev-vdW-DF2": -0.01, "r²SCAN+rVV10": -0.2, "optB88-vdW": 0.13, "RPBE": -0.02, "range": "0.33 eV, of values near zero (0.33 eV without RPBE)", "signs": "differ"}, "rates": {"about": "By transition-state theory, at kT/h over the highest in free energy of the top and the two sides, with no tunnelling, diffusion or count of equivalent paths. Where two fragments meet, a constant is per site, and is to be multiplied by both coverages. The adsorbate's atoms vibrate harmonically on a rigid slab, with imaginary modes and those under 50 cm⁻¹ raised to that, which understates the entropy of what is loosely bound.", "°C": [200, 300, 400], "forward": {"rev-vdW-DF2_zero_point_change_to_the_top_eV": -0.02, "rev-vdW-DF2_prefactor_over_the_top_at_300_°C_per_s": "3.4e+12", "log10_rate_constant_per_s": {"rev-vdW-DF2": [8.0, 8.8, 9.4], "r²SCAN+rVV10": [8.4, 9.1, 9.7], "optB88-vdW": [7.0, 8.0, 8.7], "RPBE": [6.6, 7.6, 8.4], "range": [1.8, 1.5, 1.3], "range_without_RPBE": [1.4, 1.1, 1.0]}}, "backward": {"rev-vdW-DF2_zero_point_change_to_the_top_eV": -0.03, "rev-vdW-DF2_prefactor_over_the_top_at_300_°C_per_s": "7.5e+12", "log10_rate_constant_per_s": {"rev-vdW-DF2": [8.4, 9.2, 9.8], "r²SCAN+rVV10": [6.7, 7.8, 8.6], "optB88-vdW": [8.9, 9.6, 10.1], "RPBE": [6.7, 7.8, 8.6], "range": [2.2, 1.8, 1.5], "range_without_RPBE": [2.2, 1.8, 1.5]}}}, "in_rev-vdW-DF2": {"apart": {"SiClOCH(CH2N(CH3)2)(CH3)*": "N to 1 Ni; Si to 2 Ni", "SiOCH(CH2N(CH3)2)(CH3)*": "N to 1 Ni; Si to 4 Ni and 3 Si", "Cl*": "Cl to 2 Ni"}, "along_the_path": {"before": {"eV_against_the_top_on_the_structures_mesh": -0.07, "parting_Si20–Cl21_Å": 2.31, "bonded": "N to 1 Ni; Si to 2 Ni and 1 Si; Cl to 1 Ni"}, "top": {"eV_against_the_top_on_the_structures_mesh": 0.0, "parting_Si20–Cl21_Å": 2.84, "bonded": "N to 1 Ni; Si to 3 Ni and 3 Si; Cl to 1 Ni"}, "after": {"eV_against_the_top_on_the_structures_mesh": -0.16, "parting_Si20–Cl21_Å": 4.27, "bonded": "N to 1 Ni; Si to 4 Ni and 3 Si; Cl to 1 Ni"}}, "at_the_top": {"bonds_to_the_slab_Å": {"N10–Ni(s)": [2.08], "Si20–Ni(s)": [2.24, 2.27, 2.68], "Si20–Si(s)": [2.61, 2.92, 2.92], "Cl21–Ni(s)": [2.25]}, "own_bonds_Å": {"C1–C5": 1.52, "C5–C7": 1.53, "C7–N10": 1.5, "N10–C11": 1.49, "N10–C15": 1.49, "C5–O19": 1.43, "O19–Si20": 1.66}, "bader_charge_e": 0.02, "bader_charges_e": {"C1": 0.02, "C5": 0.48, "C7": 0.29, "N10": -0.91, "C11": 0.28, "C15": 0.28, "O19": -1.35, "Si20": 1.28, "Cl21": -0.57}, "work_function_eV": {"clean": 4.95, "with_it": 4.22}, "d_band_centre_of_the_bonded_atoms_when_clean_eV": -1.52, "largest_move_of_a_slab_atom_Å": 0.39, "wavenumbers_cm-1": "70i 50 68 74 80 100 124 153 182 193 220 227 234 246 287 293 321 329 356 423 465 507 536 673 830 870 901 934 970 988 1034 1086 1091 1128 1139 1171 1207 1247 1285 1321 1351 1363 1388 1406 1419 1427 1428 1435 1439 1445 1453 2681 2883 2893 2900 2941 2980 3002 3009 3014 3016 3047 3063", "structure_Å": "C1 0.00 0.00 3.34; H2 -0.62 -0.11 4.24; H3 1.00 0.35 3.63; H4 0.11 -0.99 2.86; C5 -0.65 0.97 2.36; H6 -0.02 1.03 1.44; C7 -0.71 2.38 2.95; H8 0.34 2.69 3.05; H9 -1.15 2.34 3.96; N10 -1.42 3.47 2.20; C11 -0.94 4.76 2.78; H12 -1.54 5.58 2.37; H13 0.11 4.90 2.52; H14 -1.06 4.74 3.88; C15 -2.88 3.37 2.50; H16 -3.28 2.42 2.15; H17 -3.04 3.45 3.59; H18 -3.41 4.20 2.01; O19 -1.94 0.48 1.98; Si20 -2.47 -0.44 0.70; Cl21 -3.22 -2.80 2.08; Ni(s) -1.15 3.64 0.15; Ni(s) -2.13 -0.08 -1.93; Si(s) -3.83 -1.86 -1.01; Si(s) 0.11 -0.51 -0.67; Si(s) -2.66 2.11 -0.70; Ni(s) -1.53 -2.07 -0.57; Ni(s) -4.16 0.36 -0.52; Ni(s) -3.28 -3.87 0.10"}}, "run_times": ["a search for a fragment's poses with the learned potential PET-MAD (93 atoms): 1,119 s on 16 vCPUs (Intel Xeon).", "a search for a step's saddles with the learned potential PET-MAD, 2 runs (93 atoms): 1,467 to 1,612 s each on 16 vCPUs (AMD EPYC, Intel Xeon).", "rev-vdW-DF2 search for a saddle and its ends in our DFT code, with the learned potential PET-MAD choosing the steps, 4 runs (93 atoms): 485 to 2,809 s each on 16 vCPUs (AMD EPYC, Intel Xeon).", "rev-vdW-DF2 relaxation of a slab in our DFT code (72 atoms): 23 s on 16 vCPUs (AMD EPYC).", "rev-vdW-DF2 single point on a slab in our DFT code, with a search for lower electronic states, 3 runs (72 to 93 atoms): 17 to 955 s each on 16 vCPUs (AMD EPYC, Intel Xeon).", "r²SCAN+rVV10 single point on a slab in our DFT code, with a search for lower electronic states, 2 runs (72 to 93 atoms): 100 to 158 s each on 16 vCPUs (AMD EPYC).", "optB88-vdW single point on a slab in our DFT code, with a search for lower electronic states, 2 runs (72 to 93 atoms): 37 to 189 s each on 16 vCPUs (AMD EPYC, Intel Xeon).", "RPBE single point on a slab in our DFT code, with a search for lower electronic states, 2 runs (72 to 93 atoms): 30 to 66 s each on 16 vCPUs (AMD EPYC).", "searches for saddles and their ends with a learned potential, and not DFT (93 atoms): 21 s on one shared H100.", "rev-vdW-DF2 force constants of an adsorbate by finite differences in our DFT code, 4 runs (93 atoms): 417 to 699 s each on 16 vCPUs (AMD EPYC)."]}